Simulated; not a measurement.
{"formula": "BaMn2Fe4O11", "space_group": "Cc", "property": "Bader charges", "method": {"name": "r²SCAN+U (U = 1.7 eV on Mn and 2.5 eV on Fe), with Bader's analysis of the density", "program": "our DFT code", "known_error": "In our tests on over 100 crystals, our DFT code's and VASP's mean charges of an element differed by 0.01 e in the median, and by about 0.3 e at most, in perchlorates, where our DFT code's match a calculation with all the electrons."}, "notes": ["Sites are numbered by element in the order of the structure's list, and are given only where an element's atoms differ by 0.05 e or more.", "A Bader charge is not an oxidation state: in a salt it's usually smaller, and in an alloy it also counts how the atoms share the space.", "Our own script averages the atoms' charges, and gives any maximum of the density on a bond between two like atoms of a non-metal or metalloid to those atoms.", "The remaining notes are on the crystal's structure and ground state.", "In our tests on oxides, the gap in r²SCAN with a U missed measured ones by 0.5 eV on average, and was about as often too wide as too narrow.", "r²SCAN+U can choose the wrong magnetic order, or give one to a crystal that really has none."], "structure": {"cell": {"a": 5.809, "b": 10.02, "c": 13.482, "beta": 89.91}, "sites": [["Ba", "4a", -0.0014, 0.1654, 0.0003], ["Mn", "4a", 0.0003, 0.001, 0.7475], ["Mn", "4a", 0.248, 0.2488, 0.7475], ["Fe", "4a", 0.007, 0.4969, 0.8928], ["Fe", "4a", 0.2522, 0.2511, 0.2463], ["Fe", "4a", 0.4927, 0.0026, 0.6021], ["Fe", "4a", 0.4984, 0.333, 0.978], ["O", "4a", -0.0003, 0.3492, 0.4967], ["O", "4a", 0.011, 0.3241, 0.8255], ["O", "4a", 0.014, 0.1619, 0.6726], ["O", "4a", 0.2264, 0.4228, 1.0013], ["O", "4a", 0.2319, 0.0822, 0.17], ["O", "4a", 0.2343, 0.0881, 0.8237], ["O", "4a", 0.265, 0.4115, 0.6726], ["O", "4a", 0.2688, 0.4182, 0.326], ["O", "4a", 0.2731, 0.0772, 0.4927], ["O", "4a", 0.4888, 0.1747, 0.6706], ["O", "4a", 0.4883, 0.3365, 0.826]], "relaxed_in": "r²SCAN+U (U = 1.7 eV on Mn and 2.5 eV on Fe)", "starting_structure": "a calculated one from the Materials Project"}, "values": {"mean_charges_e": {"Ba": 1.61, "Mn": 2.0, "Fe": 1.9, "O": -1.2}, "charges_of_unlike_sites_e": {"Fe1": 1.93, "Fe2": 1.92, "Fe3": 1.94, "Fe4": 1.81, "O1": -1.27, "O2": -1.2, "O3": -1.11, "O4": -1.26, "O5": -1.21, "O6": -1.14, "O7": -1.15, "O8": -1.2, "O9": -1.26, "O10": -1.2, "O11": -1.2}, "mean_basin_volumes_Å3": {"Ba": 21.0, "Mn": 6.7, "Fe": 8.0, "O": 11.8}}, "ground_state": {"method": "r²SCAN+U", "program": "our DFT code", "energy_above_hull_meV_per_atom": 0, "magnetic_order": "ferrimagnetic"}, "run_times": {"this_property": ["Our DFT code, r²SCAN+U single point with Bader charges (36 atoms, 120 k-points, spin-polarised): 94 s on 16 vCPUs (AMD EPYC)."]}}